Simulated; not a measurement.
{"series": "the O 1s line of O that is bonded to two Al and two Ga at an interface, from that of the β-Ga₂O₃ there, by the stack", "what_changes": "the stack, and the atom's own place and strain", "about": "These values are gathered from the members' own records, and the series may have further members that aren't given here. A pair of members is compared in the methods that have both. The methods disagree on it if two put it in opposite orders, each by more than any stated margin, and it's otherwise too close to tell if one is within that margin. Signs are counted likewise. A percentage is null where the mean size is within the margin. Agreement between methods doesn't show that they're right.", "quantities": [{"quantity": "its shift, in eV", "methods_and_checks": ["XPS binding energies by ΔSCF in VASP 6.6.1, with plane waves to 420 eV and PAW potentials, in the screened hybrid HSE06, the meta-GGA r²SCAN and the GGA PBEsol, each self-consistent. A binding energy is the total energy with one core electron taken from one atom, less the ground state's, with the atoms held. The valence electrons relax about the hole. The hole is spherical and has no spin, and the other core electrons are frozen, so there are no multiplets, spin–orbit splittings, satellites or widths. The structures were relaxed beforehand in our DFT code's HSE06. The runs have the one k-point (¼, ¼, ¼). The electron leaves the cell, and the hole's periodic images are removed by this study's own solution of Komsa and Pasquarello's model, with the layers' calculated optical permittivities. That leaves a lone hole at its nearest interface, with the thick layer on each side going on for ever, and with any layer of under 8.5 Å between them as it is. No layer has free carriers. Each binding energy is calculated as a difference from the same line in a gas, and put on an absolute scale by the measured O 1s at 539.9 eV in H₂O (as given in Huang, J. Chem. Theory Comput., 20, 7990, 2024). A shift uses no measured value. The valence edge of β-Ga₂O₃ is its bulk's, at the layer's middle in the clean stack, in each functional's own bands, and a crystal's includes spin–orbit coupling. Its distance from this cell's last filled level is our DFT code's, with r²SCAN's for PBEsol. A measurement from the Fermi level is higher by that level's height over the edge. Against measurements, this study's HSE06 values (r²SCAN's at metals) were off on average by 0.32 eV (28.4%) in 55 shifts of atoms at interfaces or defects (with the right sign in 50 of the 51 of 0.3 eV or more), 0.33 eV (12.1%) in 16 shifts between layers (with the right sign in 16 of the 16 of 0.3 eV or more) and 0.42 eV (42% of a typical shift of 1 eV) in 38 lines counted from another element's or from a metal's Fermi level. Our marks are 25% with nine right signs in ten for each of the first two groups, and 0.5 eV for the third. By those, the first misses. Without GeO₂'s values, whose miss led us to change Ge's PAW file, the first group was 0.29 eV (26.6%) off, and the first misses. 49 more measured values have no calculated one. A measured peak's assignment to a bonding is itself often inferred, and some were measured on another shell, as Ga's and Ge's 3d. Of the shifts in the first two groups, O's 12 were 0.50 eV (32.1%) off. As a test of the frozen core, HSE06's shifts between gas molecules were set against all-electron ΔSCF in PySCF: O 1s was, on average over 15 shifts, 0.02 eV (1%) off. Each value is one atom's, in one small model, and atoms of one bonding differ by a few tenths of an eV in a glass. The core is frozen but for the hole."], "members": [{"member": "O199 in a stack of amorphous Al₂O₃ on β-Ga₂O₃(-201), 1.2 Å into the amorphous Al₂O₃ from interface 2", "note": "The Al₂O₃ has partly ordered, following the crystal, with its O in five planes, so it is no true glass, though its band edges are taken as the glass's.", "HSE06": 0.3, "r²SCAN": 0.31, "PBEsol": 0.3}, {"member": "O254 in a stack of amorphous Al₂O₃ on β-Ga₂O₃(-201), 0.7 Å into the amorphous Al₂O₃ from interface 2", "note": "The Al₂O₃ has partly ordered, following the crystal, with its O in five planes, so it is no true glass, though its band edges are taken as the glass's.", "HSE06": 0.05, "r²SCAN": 0.06, "PBEsol": 0.09}], "agreement": {"margin": 0.1, "all methods": {"on_each_member's_sign": {"agree": 1, "disagree": 0, "too_close_to_tell": 1}, "on_each_pair's_order": {"agree": 1, "disagree": 0}}, "r²SCAN against HSE06": {"on_each_member's_sign": {"agree": 1, "disagree": 0, "too_close_to_tell": 1}, "on_each_pair's_order": {"agree": 1, "disagree": 0}, "mean_difference": 0.01, "mean_absolute_difference_as_percent_of_the_mean_size": 5.7, "mean_absolute_difference_in_changes_between_members_as_percent_of_their_mean_size": 0.0}, "PBEsol against HSE06": {"on_each_member's_sign": {"agree": 1, "disagree": 0, "too_close_to_tell": 1}, "on_each_pair's_order": {"agree": 1, "disagree": 0}, "mean_difference": 0.02, "mean_absolute_difference_as_percent_of_the_mean_size": 11.4, "mean_absolute_difference_in_changes_between_members_as_percent_of_their_mean_size": 16.0}}}]}